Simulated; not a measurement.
{"formula": "Mn2Cu4InSn", "space_group": "R-3m", "property": "Bader charges", "method": {"name": "r²SCAN, with Bader's analysis of the density", "program": "our DFT code", "known_error": "In our tests on over 100 crystals, our DFT code's and VASP's mean charges of an element differed by 0.01 e in the median, and by about 0.3 e at most, in perchlorates, where our DFT code's match a calculation with all the electrons."}, "notes": ["A Bader charge is not an oxidation state: in a salt it's usually smaller, and in an alloy it also counts how the atoms share the space.", "Our own script averages the atoms' charges, and gives any maximum of the density on a bond between two like atoms of a non-metal or metalloid to those atoms.", "Electrons between the atoms, as in an electride, count as an atom's unless the density has a maximum there.", "The values leave out spin–orbit coupling.", "The remaining notes are on the crystal's structure and ground state.", "r²SCAN can give a metal moments that are too large, or that the real one lacks, and can choose the wrong order."], "values": {"mean_charges_e": {"Mn": 0.64, "Cu": -0.36, "In": 0.15, "Sn": 0.0}, "mean_basin_volumes_Å3": {"Mn": 12.5, "Cu": 14.2, "In": 17.4, "Sn": 19.2}}, "structure": {"cell": {"a": 4.37, "c": 21.43}, "sites": [["Mn", "6c", 0, 0, 0.2509], ["Cu", "6c", 0, 0, 0.1248], ["Cu", "6c", 0, 0, 0.3749], ["In", "3a", 0, 0, 0], ["Sn", "3b", 0, 0, 0.5]], "relaxed_in": "r²SCAN", "starting_structure": "a calculated one from the Alexandria database"}, "ground_state": {"method": "r²SCAN", "program": "our DFT code", "energy_above_hull_meV_per_atom": 43, "magnetic_order": "ferromagnetic"}, "run_times": {"this_property": ["Our DFT code, r²SCAN single point with Bader charges (8 atoms, 864 k-points, spin-polarised): 29 s on 16 vCPUs (AMD EPYC)."]}}